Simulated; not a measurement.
{"material": "CoAl(110) on LiF(110) (rock salt structure)", "family": "metal films on oxides and halides", "design": {"metal": "CoAl(110)", "substrate": "LiF(110)"}, "interface": "CoAl(110) on LiF(110) (rock salt structure)", "metal_structure": "caesium chloride", "model": "A clean film on a clean face, at 0 K. It is strained to a common cell with at least six of its atoms to a layer, and never to a smaller one or a multiple of that, even where the two lattices match, so it usually meets the face at many different sites. The work of adhesion is the work to part them, or twice the metal's surface energy if that is less. The contact angle follows from it by the Young–Dupré equation.", "method": "r²SCAN+rVV10 with PAW at 450 eV, in the DFT code. The learned potential PET-MAD searched for the face's reconstruction and the film's placing, and DFT relaxed the lowest that it found, with the ceramic's lower half held and the film's outer layers rigid. There is no dipole correction. Each material's crystal and surface energy, and an insulator's band edges, were calculated once beforehand, and aren't among this design's timed runs.", "check_against_measurements": {"summary": "The work of adhesion was compared with published wetting, mostly read at second hand (Harding 1970, Ogino 1973, Li 1992, Gladkikh 2015, and others). Nearly all is of liquid drops, whose works were divided by 0.78, the median ratio of the liquids' measured tensions to the calculated surface energies. On 46 pairs, changes were 0.73 J/m² off, against 0.84 for predicting none, but changes of substrate alone were no better than predicting none, and Fe, Co and Ni on silica came out about 1 J/m² too low. So the least change is supported only for a change of metal. A single contact angle, fitted to all pairs, does better, at 0.60. Pairs that reacted in the laboratory were left out, though some are allowed here, such as Ti on MgO. The angle was not scored, and the height and the barrier are unchecked. Three pairs that were found later, on Y₂O₃ and BaTiO₃, were missed by 0.4 to 0.6 J/m², and leave those figures nearly as they are. Only 16 of the listed crystals were compared, so the rest are unchecked, as are films of Sb, Bi and compounds.", "properties": {"work of adhesion": {"bar": "missed, with an error in a change of 0.73 J/m² where at most 0.45 was allowed, and 73% of signs right where 80% were needed", "least_change_taken_as_resolved": "0.8 J/m²"}}, "failed": {"a work of adhesion's change between two substrates": "an error in a change of 0.68 J/m², against a bar of 0.45 and 0.60 for predicting no change"}}, "warnings": ["The film is perfectly ordered, and none of its elements is let gather at a face. Its contact angle is only formal."], "work_of_adhesion_J_per_m2": 0.6, "work_to_part_J_per_m2": 0.6, "work_to_part_before_sides_relax_J_per_m2": 0.87, "work_to_part_by_PET_MAD_J_per_m2": 0.56, "given_back_as_sides_relax_J_per_m2": {"film": 0.16, "ceramic": 0.11}, "contact_angle_degrees": 141, "metal_surface_energy_J_per_m2": 2.67, "ceramic_surface_energy_mean_of_both_faces_J_per_m2": 1.05, "first_layer_above_highest_ceramic_atom_angstrom": 2.35, "first_layer_to_nearest_ceramic_atom": {"Al–F": {"least_angstrom": 1.91, "mean_angstrom": 2.76, "film_atoms": 3, "film_atoms_near_the_least": 1, "near_means_within_angstrom": 0.35}, "Al–Li": {"least_angstrom": 2.85, "mean_angstrom": 2.92, "film_atoms": 3, "film_atoms_near_the_least": 3, "near_means_within_angstrom": 0.35}, "Co–F": {"least_angstrom": 2.78, "mean_angstrom": 3.03, "film_atoms": 3, "film_atoms_near_the_least": 2, "near_means_within_angstrom": 0.35}, "Co–Li": {"least_angstrom": 3.0, "mean_angstrom": 3.02, "film_atoms": 3, "film_atoms_near_the_least": 3, "near_means_within_angstrom": 0.35}}, "in_the_top_angstrom_of_a_cell_of_the_bare_face": "1 F and 1 Li", "area_angstrom2": 33.5, "film_principal_strains": [-0.0029, -0.0029], "angle_as_laid_between_film_shortest_in_plane_bond_and_face_shortest_repeat_degrees": 15.8, "k_mesh": [5, 4, 1], "electron_barrier_with_HSE06_edges_eV": 5.81, "ceramic_HSE06_gap_on_its_mesh_eV": 11.8, "barrier_range_over_the_middle_atoms_eV": 0.23, "barrier_definition": "The bulk's HSE06 conduction edge, lined up on the electrostatic potential at the slab's middle atoms, less the slab's r²SCAN+rVV10 Fermi level. The range is the span of those atoms' line-ups. That span is between single sites of a thin, relaxed slab, and isn't the mean's error. In 173 test designs the innermost atoms alone moved the mean by at most about 0.25 eV.", "bulk_HSE06_and_r2SCAN_edges_seconds_on_16_CPUs": 9, "crystals": ["CoAl is indexed in Pm-3m, with a = 2.818 Å, as DFT relaxed it. It started from the Materials Project's entry mp-284, which PET-MAD relaxed first."], "structure_relaxed_by_PET_MAD": {"cell_angstrom": [[2.81, 3.973, 0.0], [-5.619, 3.973, 0.0], [0.0, 0.0, 26.319]], "elements": ["F", "F", "F", "Li", "Li", "Li", "F", "F", "F", "Li", "Li", "Li", "F", "F", "F", "Li", "Li", "Li", "F", "F", "F", "Li", "Li", "Li", "F", "F", "F", "Li", "Li", "Li", "F", "F", "F", "Li", "Li", "Li", "Al", "Al", "Al", "Co", "Co", "Co", "Al", "Al", "Al", "Co", "Co", "Co", "Al", "Al", "Al", "Co", "Co", "Co", "Al", "Al", "Al", "Co", "Co", "Co"], "positions_angstrom": [[-2.813, 5.961, 5.5], [-0.003, 1.988, 5.5], [-0.003, 5.961, 5.5], [-2.81, 3.967, 5.62], [-2.81, 7.94, 5.62], [-0.001, 3.967, 5.62], [-1.407, 3.974, 6.854], [-4.217, 3.974, 6.854], [1.402, 3.974, 6.854], [-1.409, 5.958, 6.802], [1.401, 1.984, 6.802], [-1.409, 1.984, 6.802], [-2.81, 5.96, 8.314], [-0.0, 1.987, 8.314], [-2.81, 1.987, 8.314], [-2.81, 3.973, 8.314], [0.0, 0.0, 8.314], [-0.0, 3.973, 8.314], [-1.412, 3.961, 9.739], [-4.213, 3.974, 9.743], [1.41, 3.983, 9.731], [-1.404, 5.955, 9.657], [1.409, 1.99, 9.649], [-1.4, 1.984, 9.652], [-2.804, 5.96, 11.15], [0.03, 2.005, 11.169], [-0.039, 5.937, 11.184], [-2.807, 3.915, 11.141], [2.809, 4.021, 11.137], [0.003, 3.971, 11.171], [-1.428, 3.881, 12.542], [-4.199, 3.994, 12.569], [1.432, 4.048, 12.511], [-1.483, 5.793, 12.41], [-4.147, 6.109, 12.385], [-1.4, 1.978, 12.456], [3.319, 6.62, 14.895], [-0.43, 5.38, 14.904], [-1.372, 7.981, 14.459], [1.912, 4.648, 14.85], [0.979, 7.355, 14.824], [0.038, 9.968, 14.966], [2.376, 3.352, 16.832], [1.44, 6.0, 16.81], [0.503, 8.64, 16.828], [2.844, 7.983, 16.863], [-0.895, 6.69, 16.858], [3.776, 5.305, 16.859], [3.312, 6.659, 18.826], [-0.434, 5.335, 18.826], [-1.37, 7.984, 18.826], [1.908, 4.672, 18.826], [0.971, 7.321, 18.826], [0.035, 9.97, 18.826], [2.376, 3.348, 20.819], [1.439, 5.997, 20.819], [0.503, 8.646, 20.819], [2.844, 7.984, 20.819], [-0.902, 6.659, 20.819], [3.78, 5.335, 20.819]]}, "structure_relaxed_by_DFT": {"cell_angstrom": [[2.81, 3.973, 0.0], [-5.619, 3.973, 0.0], [0.0, 0.0, 26.319]], "elements": ["F", "F", "F", "Li", "Li", "Li", "F", "F", "F", "Li", "Li", "Li", "F", "F", "F", "Li", "Li", "Li", "F", "F", "F", "Li", "Li", "Li", "F", "F", "F", "Li", "Li", "Li", "F", "F", "F", "Li", "Li", "Li", "Al", "Al", "Al", "Co", "Co", "Co", "Al", "Al", "Al", "Co", "Co", "Co", "Al", "Al", "Al", "Co", "Co", "Co", "Al", "Al", "Al", "Co", "Co", "Co"], "positions_angstrom": [[-2.813, 5.961, 5.5], [-0.003, 1.988, 5.5], [-0.003, 5.961, 5.5], [-2.81, 3.967, 5.62], [-2.81, 7.94, 5.62], [-0.001, 3.967, 5.62], [-1.407, 3.974, 6.854], [-4.217, 3.974, 6.854], [1.402, 3.974, 6.854], [-1.409, 5.958, 6.802], [1.401, 1.984, 6.802], [-1.409, 1.984, 6.802], [-2.81, 5.96, 8.314], [0.0, 1.987, 8.314], [-2.81, 1.987, 8.314], [-2.81, 3.973, 8.314], [0.0, 0.0, 8.314], [0.0, 3.973, 8.314], [-1.41, 3.968, 9.668], [-4.213, 3.974, 9.726], [1.41, 3.979, 9.663], [-1.406, 5.95, 9.666], [1.407, 1.998, 9.662], [-1.403, 1.988, 9.67], [-2.805, 5.962, 11.129], [0.041, 1.99, 11.114], [-0.045, 5.96, 11.122], [-2.816, 3.933, 11.134], [2.816, 4.016, 11.134], [0.006, 3.975, 11.11], [-1.414, 3.893, 12.377], [-4.206, 3.997, 12.633], [1.413, 4.047, 12.355], [-1.45, 5.763, 12.401], [-4.171, 6.151, 12.388], [-1.402, 1.985, 12.432], [3.307, 6.618, 15.038], [-0.437, 5.37, 15.041], [-1.38, 7.976, 14.548], [1.908, 4.642, 15.083], [0.958, 7.348, 15.071], [0.028, 9.963, 15.127], [2.373, 3.343, 17.016], [1.435, 5.995, 17.005], [0.498, 8.643, 17.015], [2.84, 7.98, 17.045], [-0.904, 6.682, 17.04], [3.775, 5.306, 17.042], [3.309, 6.656, 19.015], [-0.437, 5.332, 19.015], [-1.374, 7.98, 19.015], [1.904, 4.669, 19.015], [0.968, 7.318, 19.015], [0.031, 9.967, 19.015], [2.372, 3.345, 21.008], [1.436, 5.994, 21.008], [0.499, 8.643, 21.008], [2.841, 7.98, 21.008], [-0.905, 6.656, 21.008], [3.777, 5.332, 21.008]]}, "run_times": ["search of a film's placings with PET-MAD (60 atoms): 45 s on 16 vCPUs (AMD EPYC).", "r²SCAN+rVV10 relaxation of a slab, 5 runs (24 to 60 atoms): 40 to 252 s each on 16 vCPUs (AMD EPYC, Intel Xeon).", "r²SCAN+rVV10 levels of a slab (60 atoms): 18 s on 16 vCPUs (AMD EPYC)."]}